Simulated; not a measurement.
{"formula": "Sr6YGa(BO3)6", "space_group": "R-3", "property": "infrared spectrum", "method": {"name": "r²SCAN, from the harmonic vibrations at Γ and the Born charges", "program": "dft", "known_error": "In our tests of r²SCAN on 200 measured infrared and Raman lines of 41 crystals, half of the frequencies were within 1.6% and nine in ten within 7%, soft ones worst, but no intensity was compared with a measurement."}, "notes": ["By symmetry, the optical modes are 15Ag + 15Eg, seen in Raman spectra alone; and 16Au + 16Eu, seen in infrared spectra alone.", "Only a few kinds of bond are examined in naming a mode's motion, so it may also stretch others.", "The lines are at their harmonic, transverse frequencies. Stability away from Γ wasn't calculated. Intensities are areas, averaged over directions and for a mole of the formula as it's written. A relative one has the largest as 100, and is null where symmetry forbids the line. Brackets give the direction of the field that is absorbed. Only the main shares of the kinetic energy are given.", "The remaining notes are on the crystal's structure and ground state.", "The gap in r²SCAN is typically 20 to 30% too narrow, by our tests."], "structure": {"cell": {"a": 12.189, "c": 9.134}, "sites": [["Sr", "18f", 0.0422, 0.4715, 0.305], ["Y", "3a", 0, 0, 0], ["Ga", "3b", 0, 0, 0.5], ["B", "18f", 0.057, 0.1919, 0.2419], ["O", "18f", 0.0071, 0.2629, 0.1913], ["O", "18f", 0.0323, 0.8714, 0.1511], ["O", "18f", 0.0433, 0.1563, 0.388]], "relaxed_in": "r²SCAN", "starting_structure": "a calculated one from the Materials Cloud three-dimensional crystals database, as copied in the data set Massive Atomic Diversity"}, "values": {"infrared_active_lines": 32, "strongest_line_cm-1": 1208, "its_intensity_km_per_mol": 6670, "total_intensity_km_per_mol": 23159, "highest_polar_longitudinal_frequency_cm-1": 1348, "lines": [{"frequency_cm-1": 96, "symmetry": "Ag", "relative_intensity": null, "raman_active": true, "kinetic_energy": "Sr 88%"}, {"frequency_cm-1": 101, "symmetry": "Au (∥ c)", "relative_intensity": 0, "raman_active": false, "kinetic_energy": "Sr 87%"}, {"frequency_cm-1": 102, "symmetry": "Eu (⊥ c)", "relative_intensity": 2, "raman_active": false, "kinetic_energy": "Sr 75%"}, {"frequency_cm-1": 104, "symmetry": "Eg", "relative_intensity": null, "raman_active": true, "kinetic_energy": "Sr 95%"}, {"frequency_cm-1": 112, "symmetry": "Ag", "relative_intensity": null, "raman_active": true, "kinetic_energy": "Sr 75%, O 24%"}, {"frequency_cm-1": 120, "symmetry": "Eu (⊥ c)", "relative_intensity": 1, "raman_active": false, "kinetic_energy": "Sr 71%, Y 16%"}, {"frequency_cm-1": 122, "symmetry": "Au (∥ c)", "relative_intensity": 3, "raman_active": false, "kinetic_energy": "Sr 41%, O 31%, Y 19%"}, {"frequency_cm-1": 136, "symmetry": "Eg", "relative_intensity": null, "raman_active": true, "kinetic_energy": "Sr 93%"}, {"frequency_cm-1": 149, "symmetry": "Ag", "relative_intensity": null, "raman_active": true, "kinetic_energy": "Sr 93%"}, {"frequency_cm-1": 153, "symmetry": "Eu (⊥ c)", "relative_intensity": 6, "raman_active": false, "kinetic_energy": "O 30%, Y 25%, Ga 22%"}, {"frequency_cm-1": 155, "symmetry": "Ag", "relative_intensity": null, "raman_active": true, "kinetic_energy": "O 73%, Sr 19%"}, {"frequency_cm-1": 156, "symmetry": "Au (∥ c)", "relative_intensity": 0, "raman_active": false, "kinetic_energy": "Sr 66%, Ga 23%"}, {"frequency_cm-1": 170, "symmetry": "Au (∥ c)", "relative_intensity": 2, "raman_active": false, "kinetic_energy": "O 53%, Y 31%"}, {"frequency_cm-1": 172, "symmetry": "Eg", "relative_intensity": null, "raman_active": true, "kinetic_energy": "Sr 90%"}, {"frequency_cm-1": 184, "symmetry": "Eu (⊥ c)", "relative_intensity": 3, "raman_active": false, "kinetic_energy": "O 55%, Sr 19%, Y 15%"}, {"frequency_cm-1": 197, "symmetry": "Eg", "relative_intensity": null, "raman_active": true, "kinetic_energy": "O 84%", "motion": "shifts BO₃ groups"}, {"frequency_cm-1": 199, "symmetry": "Eu (⊥ c)", "relative_intensity": 24, "raman_active": false, "kinetic_energy": "O 51%, Sr 39%"}, {"frequency_cm-1": 208, "symmetry": "Ag", "relative_intensity": null, "raman_active": true, "kinetic_energy": "O 81%"}, {"frequency_cm-1": 214, "symmetry": "Au (∥ c)", "relative_intensity": 1, "raman_active": false, "kinetic_energy": "O 39%, Sr 30%, Ga 17%"}, {"frequency_cm-1": 215, "symmetry": "Eg", "relative_intensity": null, "raman_active": true, "kinetic_energy": "O 86%"}, {"frequency_cm-1": 222, "symmetry": "Eu (⊥ c)", "relative_intensity": 2, "raman_active": false, "kinetic_energy": "O 72%"}, {"frequency_cm-1": 232, "symmetry": "Eg", "relative_intensity": null, "raman_active": true, "kinetic_energy": "O 89%"}, {"frequency_cm-1": 232, "symmetry": "Au (∥ c)", "relative_intensity": 4, "raman_active": false, "kinetic_energy": "O 74%"}, {"frequency_cm-1": 239, "symmetry": "Ag", "relative_intensity": null, "raman_active": true, "kinetic_energy": "O 86%", "motion": "turns BO₃ groups"}, {"frequency_cm-1": 243, "symmetry": "Eu (⊥ c)", "relative_intensity": 8, "raman_active": false, "kinetic_energy": "O 81%", "motion": "turns BO₃ groups"}, {"frequency_cm-1": 256, "symmetry": "Eg", "relative_intensity": null, "raman_active": true, "kinetic_energy": "O 85%", "motion": "shifts BO₃ groups"}, {"frequency_cm-1": 268, "symmetry": "Au (∥ c)", "relative_intensity": 23, "raman_active": false, "kinetic_energy": "O 55%, Ga 27%"}, {"frequency_cm-1": 280, "symmetry": "Au (∥ c)", "relative_intensity": 2, "raman_active": false, "kinetic_energy": "O 80%"}, {"frequency_cm-1": 287, "symmetry": "Ag", "relative_intensity": null, "raman_active": true, "kinetic_energy": "O 82%", "motion": "shifts BO₃ groups"}, {"frequency_cm-1": 299, "symmetry": "Eu (⊥ c)", "relative_intensity": 5, "raman_active": false, "kinetic_energy": "O 65%, Ga 19%", "motion": "shifts BO₃ groups"}, {"frequency_cm-1": 304, "symmetry": "Eg", "relative_intensity": null, "raman_active": true, "kinetic_energy": "O 87%", "motion": "shifts BO₃ groups"}, {"frequency_cm-1": 334, "symmetry": "Eu (⊥ c)", "relative_intensity": 1, "raman_active": false, "kinetic_energy": "O 74%, Ga 21%", "motion": "turns BO₃ groups"}, {"frequency_cm-1": 336, "symmetry": "Au (∥ c)", "relative_intensity": 0, "raman_active": false, "kinetic_energy": "O 84%"}, {"frequency_cm-1": 338, "symmetry": "Ag", "relative_intensity": null, "raman_active": true, "kinetic_energy": "O 88%"}, {"frequency_cm-1": 340, "symmetry": "Eu (⊥ c)", "relative_intensity": 13, "raman_active": false, "kinetic_energy": "O 75%"}, {"frequency_cm-1": 347, "symmetry": "Eg", "relative_intensity": null, "raman_active": true, "kinetic_energy": "O 94%", "motion": "turns BO₃ groups"}, {"frequency_cm-1": 372, "symmetry": "Au (∥ c)", "relative_intensity": 3, "raman_active": false, "kinetic_energy": "O 87%", "motion": "turns BO₃ groups"}, {"frequency_cm-1": 432, "symmetry": "Ag", "relative_intensity": null, "raman_active": true, "kinetic_energy": "O 89%", "motion": "turns BO₃ groups"}, {"frequency_cm-1": 584, "symmetry": "Eg", "relative_intensity": null, "raman_active": true, "kinetic_energy": "O 91%", "motion": "bends BO₃ groups"}, {"frequency_cm-1": 585, "symmetry": "Eu (⊥ c)", "relative_intensity": 2, "raman_active": false, "kinetic_energy": "O 91%", "motion": "bends BO₃ groups"}, {"frequency_cm-1": 589, "symmetry": "Au (∥ c)", "relative_intensity": 0, "raman_active": false, "kinetic_energy": "O 92%", "motion": "bends BO₃ groups"}, {"frequency_cm-1": 591, "symmetry": "Ag", "relative_intensity": null, "raman_active": true, "kinetic_energy": "O 92%", "motion": "bends BO₃ groups"}, {"frequency_cm-1": 598, "symmetry": "Au (∥ c)", "relative_intensity": 0, "raman_active": false, "kinetic_energy": "O 90%", "motion": "bends BO₃ groups"}, {"frequency_cm-1": 604, "symmetry": "Eg", "relative_intensity": null, "raman_active": true, "kinetic_energy": "O 91%", "motion": "bends BO₃ groups"}, {"frequency_cm-1": 611, "symmetry": "Ag", "relative_intensity": null, "raman_active": true, "kinetic_energy": "O 86%", "motion": "bends BO₃ groups"}, {"frequency_cm-1": 617, "symmetry": "Eu (⊥ c)", "relative_intensity": 0, "raman_active": false, "kinetic_energy": "O 89%", "motion": "bends BO₃ groups"}, {"frequency_cm-1": 746, "symmetry": "Eu (⊥ c)", "relative_intensity": 20, "raman_active": false, "kinetic_energy": "B 79%, O 21%", "motion": "bends BO₃ groups"}, {"frequency_cm-1": 752, "symmetry": "Au (∥ c)", "relative_intensity": 2, "raman_active": false, "kinetic_energy": "B 78%, O 22%", "motion": "bends BO₃ groups"}, {"frequency_cm-1": 763, "symmetry": "Eg", "relative_intensity": null, "raman_active": true, "kinetic_energy": "B 77%, O 23%", "motion": "bends BO₃ groups"}, {"frequency_cm-1": 769, "symmetry": "Ag", "relative_intensity": null, "raman_active": true, "kinetic_energy": "B 75%, O 25%", "motion": "bends BO₃ groups"}, {"frequency_cm-1": 925, "symmetry": "Au (∥ c)", "relative_intensity": 0, "raman_active": false, "kinetic_energy": "O 99%", "motion": "stretches B–O symmetrically"}, {"frequency_cm-1": 930, "symmetry": "Eg", "relative_intensity": null, "raman_active": true, "kinetic_energy": "O 99%", "motion": "stretches B–O symmetrically"}, {"frequency_cm-1": 937, "symmetry": "Eu (⊥ c)", "relative_intensity": 0, "raman_active": false, "kinetic_energy": "O 99%", "motion": "stretches B–O symmetrically"}, {"frequency_cm-1": 945, "symmetry": "Ag", "relative_intensity": null, "raman_active": true, "kinetic_energy": "O 99%", "motion": "stretches B–O symmetrically"}, {"frequency_cm-1": 1198, "symmetry": "Eg", "relative_intensity": null, "raman_active": true, "kinetic_energy": "B 76%, O 24%", "motion": "stretches B–O antisymmetrically"}, {"frequency_cm-1": 1208, "symmetry": "Au (∥ c)", "relative_intensity": 100, "raman_active": false, "kinetic_energy": "B 77%, O 23%", "motion": "stretches B–O antisymmetrically"}, {"frequency_cm-1": 1234, "symmetry": "Eu (⊥ c)", "relative_intensity": 37, "raman_active": false, "kinetic_energy": "B 74%, O 26%", "motion": "stretches B–O antisymmetrically"}, {"frequency_cm-1": 1291, "symmetry": "Ag", "relative_intensity": null, "raman_active": true, "kinetic_energy": "B 73%, O 27%", "motion": "stretches B–O antisymmetrically"}, {"frequency_cm-1": 1293, "symmetry": "Eg", "relative_intensity": null, "raman_active": true, "kinetic_energy": "B 73%, O 27%", "motion": "stretches B–O antisymmetrically"}, {"frequency_cm-1": 1295, "symmetry": "Eu (⊥ c)", "relative_intensity": 74, "raman_active": false, "kinetic_energy": "B 73%, O 27%", "motion": "stretches B–O antisymmetrically"}, {"frequency_cm-1": 1310, "symmetry": "Au (∥ c)", "relative_intensity": 4, "raman_active": false, "kinetic_energy": "B 73%, O 27%", "motion": "stretches B–O antisymmetrically"}, {"frequency_cm-1": 1321, "symmetry": "Ag", "relative_intensity": null, "raman_active": true, "kinetic_energy": "B 69%, O 31%", "motion": "stretches B–O antisymmetrically"}]}, "ground_state": {"method": "r²SCAN", "program": "dft", "energy_above_hull_meV_per_atom": 0, "magnetic_order": "none"}, "notes_on_the_results": {"notes": ["The Born charges, as means over directions and each element's atoms, are 2.51 for Sr, 3.73 for Y, 3.31 for Ga, 2.03 for B and −1.90 for O. A line's dipole needn't follow from the mean Born charges, since their principal values run from 0.67 to 2.76 for B and from −2.76 to −1.38 for O."]}, "run_times": {"this_property": ["r²SCAN DFPT Γ-point phonons, permittivity and Born charges with their ground state (32 atoms, 3×3×3 k-mesh, further k-points of its own for the field's response): 54 s on 16 vCPUs (AMD EPYC)."]}}